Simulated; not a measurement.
{"formula": "MnFeTi(PO4)3", "space_group": "R3c", "property": "lattice thermal conductivity", "of": {"temperature_K": 300}, "method": {"name": "the phonons' Boltzmann equation with three-phonon, four-phonon and isotope scattering but none by spins, and wave-like tunnelling between branches, on forces from r²SCAN+U", "program": "The DFT code, phono3py 4.13 and FourPhonon 1.3, with our own scripts for the force constants", "known_error": "In our test of r²SCAN near 300 K on 44 crystals that are bonded in three dimensions, it lay typically 13% above single crystals' measured values and 50% above polycrystals', and one in ten was off by a factor of 2. None of those was a metal or a magnet, or held hydrogen."}, "notes": ["The crystal is taken as perfectly ordered, and any mixing of its elements on one kind of site, as in a solid solution, would usually lower the conductivity, and greatly if their masses differ widely.", "The conductivity is a mean over directions, for the perfect lattice as it is at 0 K, whether or not that survives to this temperature.", "The force constants were fitted to the forces in 48 randomly displaced supercells, with Born charges found by perturbation theory with PBEsol+U, on the crystal as relaxed in that, with a U of 3.5 eV on Fe and 3.9 eV on Mn.", "The forces are those of the antiferromagnetic state that was calculated, at 0 K. Heat that the spins carry is left out, and so is their scattering of phonons. That scattering would lower the lattice's part, above all where the spins are disordered. In our test at 300 K, MnF₂, MnO and MnTe, and NiO and Fe₂O₃ with a U, came out at 0.7 to 1.4 times their measured conductivities, but Cr₂O₃ at 3.4 times.", "The strongest bonds set the cubic forces' share, which says little of a loosely held atom.", "The carriers' medians are weighted by the heat that each mode carries, and that of the free path needn't be the product of the other two. These medians follow whichever modes still carry the heat, so more scattering can raise them.", "Branches are counted from the lowest at each wavevector.", "The phonons' mesh has 225 wavevectors, and a listed mode's share of the heat is that of all its equivalent wavevectors together. The modes nearest Γ also stand for the longer waves that the mesh misses, so their shares, and those of the lowest frequencies, depend on the mesh. The four-phonon rates are sampled at random, so the lifetime and share of a mode that is scattered mostly that way can be far off.", "Tunnelling between branches is in the conductivity, and is left out of the shares of the heat and of the medians.", "An element's sites are numbered in the order in which the structure lists them.", "The heat capacity and the diffusivity too are the vibrations' alone.", "Wavevectors q are in the reciprocal axes of the conventional cell.", "The remaining notes are on the crystal's structure and ground state.", "In our tests on oxides, the gap in r²SCAN with a U missed measured ones by 0.5 eV on average, and was about as often too wide as too narrow.", "r²SCAN+U can choose the wrong magnetic order, or give one to a crystal that really has none."], "values": {"conductivity_W_per_m_K": 2.6, "conductivity_by_axis_W_per_m_K": {"a": 2.8, "b": 2.8, "c": 2.5}, "isotopically_pure_conductivity_W_per_m_K": 2.7, "conductivity_in_100_nm_grains_W_per_m_K": 2.1, "conductivity_by_axis_within_one_100_nm_grain_W_per_m_K": {"a": 2.2, "b": 2.2, "c": 1.9}, "frequency_below_which_heat_is_carried_in_100_nm_grains_cm-1": {"50%": 72, "90%": 216}, "percent_of_heat_by_the_lowest_three_branches_in_100_nm_grains": 64, "lattice_thermal_diffusivity_mm2_per_s": 1.2, "isochoric_heat_capacity_MJ_per_m3_K": 2.21, "heat_carriers": {"median_free_path_nm": 34, "median_speed_km_per_s": 3.9, "median_lifetime_ps": 6.5, "percent_of_heat_capacity_that_carries_half_the_heat": 0.34}, "frequency_below_which_heat_is_carried_cm-1": {"50%": 58, "90%": 175}, "percent_of_heat_by_frequency_cm-1": {"0 to 50": 43, "50 to 100": 33, "100 to 150": 7, "150 to 200": 9, "200 to 250": 2, "250 to 300": 1, "300 to 350": 1, "over 350": 4}, "percent_of_heat_by_branch": {"1": 22, "2": 34, "3": 18, "4": 1, "5": 0, "6": 0, "7 to 108": 24}, "modes_that_carry_the_most_heat": [{"branch": 2, "at": "q = (1/5, 0, 0)", "equivalent_wavevectors": 6, "frequency_cm-1": 40, "speed_km_per_s": 4.3, "lifetime_ps": 21, "percent_of_heat": 10.6}, {"branch": 3, "at": "q = (1/5, 0, 0)", "equivalent_wavevectors": 6, "frequency_cm-1": 72, "speed_km_per_s": 6.8, "lifetime_ps": 6.0, "percent_of_heat": 7.2}, {"branch": 1, "at": "q = (0, 1/5, 1/3)", "equivalent_wavevectors": 6, "frequency_cm-1": 43, "speed_km_per_s": 3.9, "lifetime_ps": 17, "percent_of_heat": 5.6}, {"branch": 2, "at": "q = (0, 1/5, 1/3)", "equivalent_wavevectors": 6, "frequency_cm-1": 43, "speed_km_per_s": 4.0, "lifetime_ps": 16, "percent_of_heat": 5.6}, {"branch": 2, "at": "q = (1/5, 0, 1/3)", "equivalent_wavevectors": 6, "frequency_cm-1": 45, "speed_km_per_s": 4.0, "lifetime_ps": 14, "percent_of_heat": 4.9}, {"branch": 1, "at": "q = (1/5, 0, 1/3)", "equivalent_wavevectors": 6, "frequency_cm-1": 43, "speed_km_per_s": 4.0, "lifetime_ps": 14, "percent_of_heat": 4.7}, {"branch": 3, "at": "q = (0, 0, 1/3)", "equivalent_wavevectors": 2, "frequency_cm-1": 42, "speed_km_per_s": 7.8, "lifetime_ps": 16, "percent_of_heat": 4.6}, {"branch": 2, "at": "q = (1/5, 0, 2/3)", "equivalent_wavevectors": 6, "frequency_cm-1": 59, "speed_km_per_s": 3.8, "lifetime_ps": 15, "percent_of_heat": 3.4}], "heat_capacity_weighted_anharmonic_linewidth_percent_of_frequency": 3.7, "cubic_forces_at_classical_thermal_displacements_percent_of_harmonic": 13, "four_phonon_percent_of_heat_carrying_phonons_scattering": 19, "tunnelling_percent_of_conductivity": 27}, "structure": {"cell": {"a": 8.572, "c": 20.961}, "sites": [["Mn", "6a", 0, 0, -0.0001], ["Fe", "6a", 0, 0, 0.1431], ["Ti", "6a", 0, 0, 0.3526], ["P", "18b", -0.0013, 0.2929, 0.2468], ["O", "18b", 0.0213, 0.1834, 0.9196], ["O", "18b", 0.1413, 0.4674, 0.8539], ["O", "18b", 0.1454, 0.4766, 0.9737], ["O", "18b", 0.1658, 0.4809, 0.2429]], "relaxed_in": "r²SCAN+U (U = 1.7 eV on Mn, 2.5 eV on Fe and 1.4 eV on Ti)", "starting_structure": "a calculated one from the Materials Project"}, "ground_state": {"method": "r²SCAN+U", "program": "dft", "energy_above_hull_meV_per_atom": 0, "magnetic_order": "antiferromagnetic"}, "notes_on_the_results": {"notes": ["The conductivity would be 20% higher without four-phonon scattering, and unchanged in the relaxation-time approximation.", "Our own correction for the longest sound waves, which phono3py's mesh samples poorly, gives 14% of the conductivity.", "The grains' walls are taken to scatter every phonon. The conductivity in grains includes 0.71 W/(m K) of tunnelling, which was calculated again with the walls' scattering added to the modes' widths. The values by axis within one grain include tunnelling.", "Tunnelling isn't calculated again for the mean values without four-phonon scattering and with one isotope of each element, but is held at 0.71 W/(m K).", "By the fitted force constants, the lowest optical mode at Γ is 87 cm⁻¹, moving the atoms mostly perpendicular to c, with 98% of its kinetic energy on O (37% on O4 and 31% on O1); and the lowest mode of the waves that double the cell, at q = (1/2, 0, 1/2), is 65 cm⁻¹, with 54% of its kinetic energy on O (20% on O2 and 12% on O3), 16% on Mn and 15% on P. A mode can be low because its atoms are heavy, so these shares needn't show which atom is held most loosely.", "A separate calculation of its harmonic spectrum, by frozen waves, found no imaginary mode at its own wavevectors."]}, "run_times": {"this_property": ["Drawing of randomly displaced supercells: 4 s on 4 vCPUs (AMD EPYC).", "r²SCAN+U single point, 52 runs (spin-polarised): from 13 s (108 atoms, 2 k-points) to 93 s (180 atoms, 4 k-points) on 16 vCPUs (AMD EPYC), summing to 37 min.", "PBEsol+U single point (36 atoms, 3×3×3 k-mesh, spin-polarised): 34 s on 4 vCPUs (AMD EPYC).", "PBEsol+U single point (36 atoms, 108 k-points, spin-polarised): 28 s on 16 vCPUs (AMD EPYC).", "PBEsol+U relaxation (36 atoms, 3×3×3 k-mesh, spin-polarised, 6 steps): 23 s on 16 vCPUs (AMD EPYC).", "PBEsol+U single point with band energies, 3 runs (36 atoms, 108 k-points, spin-polarised): from 36 s (bands at 19 k-points) to 55 s (bands at 44 k-points) on 16 vCPUs (AMD EPYC), summing to 2.2 min.", "PBEsol+U DFPT permittivity and Born charges with their ground state (36 atoms, 50 k-points, further k-points of its own for the field's response, spin-polarised): 88 s on 16 vCPUs (AMD EPYC).", "phono3py and FourPhonon, phonon Boltzmann transport with three-phonon scattering and randomly sampled four-phonon processes, after a fit of force constants to given forces (36 atoms, 225 three-phonon q-points): 11 min on 16 vCPUs (AMD EPYC).", "Together these used 14 vCPU-hours."]}}